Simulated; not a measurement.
{"material": "A free film of wurtzite (P6₃mc) ZnO with (10-10) faces, 6 layers of cations thick, in a 2×1 cell, at its crystal's own lattice, bare, doped with 1 × (2 N for O and 1 O vacancy) in the cell", "series": ["A free film of wurtzite (P6₃mc) ZnO with (10-10) faces, 6 layers of cations thick, in a 2×1 cell, at its crystal's own lattice, bare, doped with 1 × (a dopant's neutral group) in the cell. What changes is the dopant."], "method": "Plane-wave PAW DFT in VASP 6.6.1, with static nuclei and a 600 eV cutoff, on a neutral periodic film of Zn24O21N2 with 14 Å of vacuum and a dipole correction. It was cut from the crystal's r²SCAN+rVV10 structure (indexed on a cell of 3.231, 3.231 and 5.200 Å at 90.0°, 90.0° and 120.0°), with a face of 6.461 × 5.200 Å at 90.0°. Energies are on a 3×2 k-mesh that is shifted off Γ. Levels are on a 3×4 one with Γ, which can miss a band's edge, and so are HSE06's energies, as differences from r²SCAN+rVV10's. One-shot HSE06 is HSE06's energy and levels on r²SCAN+rVV10's orbitals, without self-consistency. There is no vibrational energy, substrate or electrode. The cell has 24 cation sites, 4 in each layer, so the dopants aren't dilute. At each depth the learned potential PET-MAD, with an electrostatic term of ours, searched their sites and surroundings, from the undoped film's r²SCAN+rVV10 structure. The dopants stay in the named layers of cations, or for an anion beside them, and anything that only balances their charge may lie about a layer further. The middle is only 2 layers under a face's, so it isn't the bulk. It is both central layers, which dopants may share, so the sign of the vacuum's step there can depend on which the search took. r²SCAN+rVV10 relaxed the lowest few, with every atom free and steps from PET-MAD, and the other functionals' values are single points on the lowest that keeps the phase, or failing that the lowest. For the solution energy the undoped film takes up 2 NH3 and gives off 3 H2O, with molecules as free ones at 0 K. By our own mark, a doped film keeps its phase if the bonds of the half of its cations that lie furthest from the dopants are, as vectors, within 0.16 Å of the undoped film's on average.", "known_errors": ["r²SCAN+rVV10's segregation energies, against 4 estimated from annealed surfaces (Y in ZrO2 and Al2O3, Ca in MgO and Mg in Al2O3): 143% off on average (our mark is 50%), and 3 are too large in size; 4 of 4 have the right sign. This missed our marks. Their trends across dopants, and the solution energies, are unchecked.", "The crystals' ionisation energies in HSE06, one-shot or self-consistent, against 9 from photoemission on oxides and GaN: 7% off on average (our mark is 10%), and 3 are too large in size; the changes between them are 71% off (mark 50%), and 24 of 27 go the right way. This missed our marks.", "A search with twice the effort, from another seed, found a lower form, by over 0.05 eV a cell, in 3 of 35 of the dopants' depths that keep their phase. The largest gain was 1.05 eV a cell, or 70% of their mean solution energy.", "In PBEsol, Quantum ESPRESSO's energies for each area differ from VASP's by 1.1% on average, in 82 of our bare films.", "On average over the 27 of our bare ZnO films that had both, one-shot HSE06 differs from self-consistent HSE06 by 0.4% in the energy for each area, +0.32 eV (+5.0%) in the ionisation energy and +0.09 eV (+3.4%) in the gap.", "A dopant's own empty level may be further off. One-shot gaps are wider than self-consistent ones by 10% in TiO2, 32% in CeO2, and within 5% of them in our other compounds that had both.", "A doped film often has several nearly tied forms, and which is lowest can change the vacuum's step by 1 eV, or as much as its whole size."], "doubts": ["Some of these results are doubtful; see the notes after them."], "thickness_at_the_crystal's_density_nm": 1.68, "segregation_energy_eV_per_N": {"about": "The film's energy with the dopants there, over that with them in its middle.", "in the top layer": {"r²SCAN+rVV10": -0.833, "r²SCAN": -0.789, "PBEsol": -0.719, "LDA": -0.807, "one-shot HSE06": -0.789, "methods_agree_on_the_sign": "yes"}, "in the second layer": {"r²SCAN+rVV10": -0.235, "r²SCAN": -0.229, "PBEsol": -0.217, "LDA": -0.243, "one-shot HSE06": -0.251, "methods_agree_on_the_sign": "yes"}}, "about_the_edges": "Against the vacuum beside each face. The film's own edges are its last filled and first empty levels, wherever in the film they lie.", "the_undoped_film's_own_edges_eV": {"r²SCAN+rVV10": {"top": {"ionisation_energy": 5.91, "electron_affinity": 4.8}, "bottom": {"ionisation_energy": 5.92, "electron_affinity": 4.81}, "gap": 1.11}, "one-shot HSE06": {"top": {"ionisation_energy": 6.99, "electron_affinity": 4.53}, "bottom": {"ionisation_energy": 7.01, "electron_affinity": 4.54}, "gap": 2.46}}, "about_the_sites": "Coordinations are Hoppe's effective ones, with their weighted bond lengths, and charges are Bader's. A vacancy's place is the undoped film's O site that is left over when the others are paired with the doped film's anions. Those often move so that two or more sites share the vacancy, and another of them, a few Å away, could then as well have been given.", "with_the_dopants": {"in the top layer": {"search": "PET-MAD relaxed 796 starts, of which 0 left the phase, and r²SCAN+rVV10 relaxed 1.", "r²SCAN+rVV10_change_in_the_bonds_far_from_them_A": 0.01, "that_change_in_each_layer_from_the_top_A": [0.9, 0.08, 0.02, 0.01, 0.0, 0.0], "solution_energy_eV_per_N": {"r²SCAN+rVV10": 2.205, "r²SCAN": 2.161, "PBEsol": 1.83, "LDA": 2.026, "one-shot HSE06": 2.048, "methods_agree_on_the_sign": "yes"}, "change_from_the_undoped_film_in_the_top's_vacuum_over_the_bottom's_eV": {"r²SCAN+rVV10": -0.57, "r²SCAN": -0.58, "PBEsol": -0.54, "LDA": -0.57}, "the_film's_own_edges_eV": {"r²SCAN+rVV10": {"top": {"ionisation_energy": 5.09, "electron_affinity": 4.31}, "bottom": {"ionisation_energy": 5.65, "electron_affinity": 4.88}, "gap": 0.78}, "one-shot HSE06": {"top": {"ionisation_energy": 5.98, "electron_affinity": 4.05}, "bottom": {"ionisation_energy": 6.55, "electron_affinity": 4.62}, "gap": 1.93}}, "r²SCAN+rVV10_sites": [{"what": "N", "depth_under_the_top_layer_A": 0.23, "as": "1 N on 4 cations at 1.89 Å, -1.44 e"}, {"what": "N", "depth_under_the_top_layer_A": 0.23, "distances_to_those_before_A": [3.05], "as": "1 N on 4 cations at 1.89 Å, -1.44 e"}, {"what": "O vacancy", "depth_under_the_top_layer_A": -0.61, "distances_to_those_before_A": [3.2, 3.22]}]}, "in the second layer": {"search": "PET-MAD relaxed 796 starts, of which 0 left the phase, and r²SCAN+rVV10 relaxed 2. The others ended +0.00 eV from this one.", "r²SCAN+rVV10_change_in_the_bonds_far_from_them_A": 0.01, "that_change_in_each_layer_from_the_top_A": [0.48, 0.81, 0.07, 0.02, 0.01, 0.0], "solution_energy_eV_per_N": {"r²SCAN+rVV10": 2.803, "r²SCAN": 2.72, "PBEsol": 2.331, "LDA": 2.59, "one-shot HSE06": 2.587, "methods_agree_on_the_sign": "yes"}, "change_from_the_undoped_film_in_the_top's_vacuum_over_the_bottom's_eV": {"r²SCAN+rVV10": -0.41, "r²SCAN": -0.42, "PBEsol": -0.37, "LDA": -0.38}, "the_film's_own_edges_eV": {"r²SCAN+rVV10": {"top": {"ionisation_energy": 5.3, "electron_affinity": 4.61}, "bottom": {"ionisation_energy": 5.71, "electron_affinity": 5.02}, "gap": 0.69}, "one-shot HSE06": {"top": {"ionisation_energy": 6.12, "electron_affinity": 4.4}, "bottom": {"ionisation_energy": 6.53, "electron_affinity": 4.81}, "gap": 1.73}}, "r²SCAN+rVV10_sites": [{"what": "N", "depth_under_the_top_layer_A": 2.21, "as": "1 N on 4 cations at 1.93 Å, -1.44 e"}, {"what": "N", "depth_under_the_top_layer_A": 3.29, "distances_to_those_before_A": [3.33], "as": "1 N on 4 cations at 1.91 Å, -1.45 e"}, {"what": "O vacancy", "depth_under_the_top_layer_A": 2.37, "distances_to_those_before_A": [3.09, 3.1]}]}, "in the middle": {"search": "PET-MAD relaxed 845 starts, of which 0 left the phase, and r²SCAN+rVV10 relaxed 5. The others ended +0.06, +0.06, +0.17 and +0.19 eV from this one.", "r²SCAN+rVV10_change_in_the_bonds_far_from_them_A": 0.03, "that_change_in_each_layer_from_the_top_A": [0.03, 0.04, 0.29, 0.8, 0.03, 0.01], "solution_energy_eV_per_N": {"r²SCAN+rVV10": 3.038, "r²SCAN": 2.949, "PBEsol": 2.549, "LDA": 2.833, "one-shot HSE06": 2.838, "methods_agree_on_the_sign": "yes"}, "change_from_the_undoped_film_in_the_top's_vacuum_over_the_bottom's_eV": {"r²SCAN+rVV10": 0.99, "r²SCAN": 1.01, "PBEsol": 0.85, "LDA": 0.86}, "r²SCAN+rVV10_sites": [{"what": "O vacancy", "depth_under_the_top_layer_A": 7.9}, {"what": "N", "depth_under_the_top_layer_A": 6.04, "distances_to_those_before_A": [3.17], "as": "1 N on 4 cations at 1.91 Å, -1.44 e"}, {"what": "N", "depth_under_the_top_layer_A": 7.87, "distances_to_those_before_A": [3.23, 4.52], "as": "1 N on 4 cations at 1.91 Å, -1.41 e"}]}}, "r²SCAN+rVV10_structure_with_the_dopants_in_the_top_layer": {"cell_A": [[6.461, 0.0, 0.0], [0.0, 5.2, 0.0], [0.0, 0.0, 29.1]], "fractional_positions": {"O": "0.5008 0.8836 0.7595; 0.7495 0.8750 0.6583; 0.2515 0.8750 0.6583; 0.0006 0.3780 0.6258; 0.5007 0.3758 0.6245; 0.9999 0.8768 0.5622; 0.4998 0.8756 0.5609; 0.7512 0.3763 0.5289; 0.2487 0.3763 0.5289; 0.7495 0.8757 0.4654; 0.2486 0.8756 0.4654; 0.4992 0.3762 0.4326; 0.9992 0.3761 0.4323; 0.4981 0.8748 0.3695; 0.9981 0.8747 0.3693; 0.2485 0.3767 0.3359; 0.7479 0.3767 0.3359; 0.2475 0.8765 0.2734; 0.7473 0.8765 0.2734; 0.9975 0.3827 0.2407; 0.4974 0.3828 0.2405", "Zn": "0.5010 0.5270 0.7517; 0.0011 0.4196 0.7393; 0.7083 0.0150 0.7197; 0.2934 0.0148 0.7197; 0.7475 0.4909 0.6592; 0.2538 0.4909 0.6592; 0.0005 0.9980 0.6264; 0.5005 0.9961 0.6243; 0.9999 0.4961 0.5618; 0.4999 0.4953 0.5606; 0.7517 0.9966 0.5294; 0.2481 0.9965 0.5294; 0.7497 0.4955 0.4646; 0.2486 0.4954 0.4646; 0.4990 0.9967 0.4338; 0.9990 0.9968 0.4335; 0.4982 0.4938 0.3678; 0.9981 0.4938 0.3676; 0.2484 0.9996 0.3390; 0.7478 0.9995 0.3390; 0.2475 0.4980 0.2689; 0.7473 0.4980 0.2689; 0.9974 0.0341 0.2522; 0.4974 0.0342 0.2521", "N": "0.7370 0.3789 0.7246; 0.2651 0.3788 0.7245"}}, "notes_on_the_results": {"doubts": ["The gap of the film with the dopants in the middle is only 0.18 eV in r²SCAN+rVV10, so electrons may have moved between its faces or into empty states. Its k-mesh is then too coarse, so its energies and the vacuum's step are unsure, and no band edge is given."]}, "run_times": ["a crystal's r²SCAN+rVV10 relaxation in VASP, with steps from PET-MAD (4 atoms): 283 s on 8 vCPUs (AMD EPYC).", "a search of the faces with the learned potential PET-MAD, 4 runs (24 to 48 atoms): 106 to 250 s each on 16 vCPUs (AMD EPYC, Intel Xeon).", "a film's r²SCAN+rVV10 relaxation in VASP, with steps from PET-MAD, 14 runs (24 to 48 atoms): 346 to 2,705 s each on 16 vCPUs (AMD EPYC, Intel Xeon).", "a film's r²SCAN+rVV10 relaxation in VASP, with steps from PET-MAD (48 atoms): 555 s on 32 vCPUs (Intel Xeon).", "a search of the dopants' sites with the learned potential PET-MAD, 12 runs (47 atoms): 91 to 199 s each on 32 vCPUs (AMD EPYC, Intel Xeon).", "a film's single points in VASP, in r²SCAN+rVV10, r²SCAN, PBEsol and the LDA, with Bader's charges by critic2, 3 runs (47 atoms): 1,839 to 2,616 s each on 16 vCPUs (AMD EPYC).", "a film's one-shot HSE06 single point in VASP, after one in r²SCAN+rVV10, 4 runs (47 to 48 atoms): 1,766 to 2,431 s each on 16 vCPUs (AMD EPYC, Intel Xeon).", "a film's single points in VASP, in r²SCAN+rVV10, r²SCAN, PBEsol and the LDA, with Bader's charges by critic2 (48 atoms): 1,670 s on 32 vCPUs (Intel Xeon).", "a crystal's single points in VASP, in r²SCAN+rVV10, r²SCAN, PBEsol and the LDA, with Bader's charges by critic2 (8 atoms): 281 s on 8 vCPUs (Intel Xeon).", "a crystal's one-shot HSE06 single point in VASP, after one in r²SCAN+rVV10 (8 atoms): 327 s on 16 vCPUs (AMD EPYC).", "a molecule's r²SCAN+rVV10 relaxation in VASP, and its single points in the other functionals, 2 runs (3 to 4 atoms): 344 to 457 s each on 16 vCPUs (AMD EPYC, Intel Xeon).", "a film's r²SCAN+rVV10 single point in VASP, as a triplet (47 atoms): 2,862 s on 16 vCPUs (AMD EPYC)."]}